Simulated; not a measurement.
{"formula": "Cs2ScTe3O12", "space_group": "R-3m", "property": "electric field gradients and quadrupole couplings", "method": {"name": "r²SCAN", "program": "dft", "known_error": "In our tests on 74 crystals, none a known magnet or with a U, 83 quadrupole couplings lay typically 10% from the measured ones, but small ones can be far off, and in four salts with nearly degenerate d orbitals Fe's Mössbauer splittings were mostly 1.6 to 3 times too large."}, "notes": ["The gradients are for atoms at rest. Vzz is the tensor's principal value of largest size. A coupling is the size of eQVzz/h, for the isotope's tabulated quadrupole moment Q (Stone, IAEA, INDC(NDS)-0833, 2021). A site's number counts its element's sites in the structure's order.", "Spin–orbit coupling is left out, which can move the gradients at and beside Te. In our tests it moved some heavy elements' by next to nothing, and Bi's in Bi₂Se₃ by over half.", "The gradients are those of the magnetic state, whose order, uneven filling of the orbitals or slight distortion can give a site a gradient or an asymmetry that the structure's symmetry forbids. Where it makes a site's atoms differ, the largest is given. An NQR line leaves out the hyperfine field of that order, which would split it.", "The remaining notes are on the crystal's structure and ground state.", "Without a U, r²SCAN can turn an insulating oxide or halide with moments into a metal.", "r²SCAN can give a metal moments that are too large, or that the real one lacks, and can choose the wrong order."], "caution": "Some of these results are doubtful; see the notes after them.", "values": {"sites": {"Cs": {"Vzz_1e21_V_per_m2": -0.77, "asymmetry": 0.0, "isotope": "133Cs", "quadrupole_coupling_size_MHz": 0.064, "highest_NQR_line_MHz": 0.014}, "Sc": {"Vzz_1e21_V_per_m2": -1.51, "asymmetry": 0.0, "Vzz_axis": "along c", "isotope": "45Sc", "quadrupole_coupling_size_MHz": 8.03, "highest_NQR_line_MHz": 1.72}, "Te": {"Vzz_1e21_V_per_m2": -23.3, "asymmetry": 0.22}, "O1": {"Vzz_1e21_V_per_m2": 13.3, "asymmetry": 0.41, "isotope": "17O", "quadrupole_coupling_size_MHz": 8.26, "highest_NQR_line_MHz": 2.4}, "O2": {"Vzz_1e21_V_per_m2": 12.4, "asymmetry": 0.29, "isotope": "17O", "quadrupole_coupling_size_MHz": 7.68, "highest_NQR_line_MHz": 2.27}}}, "structure": {"cell": {"a": 7.289, "c": 18.091}, "sites": [["Cs", "6c", 0, 0, 0.3738], ["Sc", "3a", 0, 0, 0], ["Te", "9d", 0.5, 0, 0.5], ["O", "18h", 0.1306, 0.8694, 0.1871], ["O", "18h", 0.1352, 0.8648, 0.9338]], "relaxed_in": "r²SCAN", "starting_structure": "a calculated one from the Alexandria database"}, "ground_state": {"method": "r²SCAN", "program": "dft", "energy_above_hull_meV_per_atom": 0, "magnetic_order": "ferromagnetic", "kind_of_order_is_decided_in_this_method": false}, "notes_on_the_results": {"notes": ["At Cs, Te, O1 and O2, a coarser mesh of k-points may change the gradient by up to a quarter, or by 0.04 × 10²¹ V/m² where it is small.", "The remaining notes are on the crystal's structure and ground state.", "The magnetic order is undecided, since the lowest states are too close to rank with confidence.", "The ground state's Fermi level lies about 0.2 eV below a gap of about 2.3 eV, with 1 hole between them for every 18 atoms."]}, "run_times": {"this_property": ["r²SCAN single point with electric field gradients, 2 runs (18 atoms, spin-polarised): 23 s (7×7×7 k-mesh) and 47 s (9×9×9 k-mesh) on 16 vCPUs."]}}